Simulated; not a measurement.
{"formula": "LiAsF6", "space_group": "R-3", "property": "point defect", "of": {"defect": "Si on As's site"}, "method": {"name": "DD-RSH-CAM supercell at one k-point, with the atoms held where r²SCAN left them after a search in PBEsol, and corrected for its size", "program": "VASP 6.6.1, with our DFT code for the band gap and the permittivities, and pydefect 0.10.1 for the correction", "known_error": "Four deep acceptors' levels were 0.4 to 1.2 eV deeper than measured."}, "notes": ["Charges from +3 to −1 were calculated, in a supercell of 64 atoms whose images lie 9.9 Å apart. There, at one mean-value k-point, away from Γ, VASP relaxed 17 defect structures with PBEsol, and then, with r²SCAN, the best at each charge that the defect held. A relaxation stops, often at its first step in the second functional, once it is predicted to gain under 4 meV more in the first or 8 meV in the second, and that gain is counted. One that runs out of steps may have up to 50 meV left. The size correction (after Kumagai and Oba) uses a static permittivity of 4.9 to 5.4 by axis.", "Only the nearest neighbours are listed, so longer bonds may be left out.", "In our tests on seven alkali halides, DD-RSH-CAM's gap was within 0.45 eV of the measured one in five, and 0.8 and 1.3 eV too wide in the two fluorides. So this gap may be too wide, and levels may lie nearer one edge or both than is given.", "The remaining notes are on the crystal's structure and ground state.", "The gap of a halide in r²SCAN is typically 25 to 35% too narrow, by our tests."], "caution": "Some of these results are doubtful; see the notes after them.", "structure": {"cell": {"a": 4.943, "c": 13.069}, "sites": [["Li", "3a", 0, 0, 0], ["As", "3b", 0, 0, 0.5], ["F", "18f", 0.0289, 0.4009, 0.2435]], "relaxed_in": "r²SCAN", "starting_structure": "a calculated one from the Materials Project"}, "values": {"host_band_gap_eV": 13.55, "stable_charges": [0, -1], "further_charges_may_be_stable": true, "transition_levels": [{"charges": "0/-1", "above_valence_band_eV": 5.46, "below_conduction_band_eV": 8.09}]}, "ground_state": {"method": "r²SCAN", "program": "our DFT code", "energy_above_hull_meV_per_atom": 0, "magnetic_order": "none"}, "repeats": [{"of": "the study of a defect in DD-RSH-CAM", "report": ["Our DFT code repeated one DD-RSH-CAM run for each charge that counts, on the structure that was picked from VASP's runs, with its own PAW files. Counting from the valence-band top, it has (0/−1) at 5.46 eV (5.46 eV). VASP's values are in brackets. The gap, the step from the supercell's k-point to the true valence-band top and the permittivity weren't repeated. Our DFT code's orbitals weren't examined, so VASP's runs decide which states count.", "VASP finds no donor level, and the states that our DFT code repeated give none."], "run_times": {"this_calculation": ["Our DFT code, DD-RSH-CAM single point, 3 runs (64 atoms, 1 k-point): from 1.9 min (charged cell) to 5.5 min (spin-polarised) on 16 vCPUs, summing to 9.8 min.", "pydefect, finite-size charge corrections: 2 s on 4 vCPUs (AMD EPYC).", "Our DFT code, r²SCAN single point with band energies (8 atoms, 6×6×6 k-mesh, bands at 26 k-points): 11 s on 4 vCPUs (Intel Xeon).", "Together these used 2.6 vCPU-hours."]}}], "notes_on_the_results": {"notes": ["VASP then ran DD-RSH-CAM on three of the defect's structures and on the perfect cell, with the atoms held. Those are the states that were stable in r²SCAN or might become so, and the hybrid hasn't tested any other charge. The valence-band top is the perfect cell's highest level, moved by r²SCAN's step from its k-point to the true top, and the gap of 13.6 eV is DD-RSH-CAM's by our DFT code. DD-RSH-CAM's share of exact exchange falls from 100% at short range to 50% at long range, which is the inverse of the crystal's electronic permittivity, and is half way between at 0.3 Å.", "As the Fermi level rises through the gap, the defect's charge goes from 0 to −1. (0/−1) lies 5.46 eV above the valence-band top and 8.09 eV below the conduction-band bottom. No positive state was found to be stable in the gap (but no starting structure put a second hole into the first one's distortion).", "Counting from the valence-band top, the study from r²SCAN's energies, in HSE06's gap of 8.4 eV, has (0/−1) at 4.14 eV. That puts (0/−1) 4.23 eV below HSE06's conduction-band bottom. That study's energy at a charge of 0 isn't plain r²SCAN's, whose self-interaction tends to spread a carrier. The trapped hole's energy is taken from its orbital, as calculated in the same structure without that carrier.", "At a charge of −1, it has 6 F at 1.69 Å, where As had 6 F at 1.74 Å. At a charge of 0, with one unpaired electron and 97% of the atoms' spin on two F, it has 6 F at 1.63 to 1.80 Å, where As had 6 F at 1.74 Å, and lies 0.3 Å off the site.", "At a charge of 0, DD-RSH-CAM leaves a force of 1.2 eV/Å, net of any in the perfect cell, on an atom, so that state might gain up to some tenths of an eV by relaxing. With self-interaction taken out, the study in r²SCAN traps a hole 4.14 eV from the valence-band top, at a charge of 0. Methods can differ by half an eV or more on such a carrier, even on one structure."]}, "run_times": {"this_property": ["Our DFT code, r²SCAN DFPT permittivity and Born charges with their ground state (8 atoms, 100 k-points, further k-points of its own for the field's response): 10 s on 4 vCPUs (AMD EPYC).", "Our DFT code, RPA@r²SCAN dielectric matrix at one q-point with its ground state (8 atoms, 9 k-points, 827 empty bands, 150 eV screening cutoff): 22 s on 4 vCPUs (Intel Xeon).", "Our DFT code, DD-RSH-CAM single point (8 atoms, 4×4×4 k-mesh): 17 s on 16 vCPUs (Intel Xeon).", "Our DFT code, DD-RSH-CAM's screened stand-in single point with band energies (8 atoms, 4×4×4 k-mesh, bands at 2 k-points): 18 s on 16 vCPUs (Intel Xeon).", "Our DFT code, r²SCAN single point (8 atoms, 100 k-points): 5 s on 4 vCPUs (Intel Xeon).", "Our DFT code, HSE06 single point with band energies (8 atoms, 4×4×4 k-mesh, bands at 2 k-points): 12 s on 16 vCPUs (Intel Xeon).", "Our DFT code, r²SCAN single point with band energies (8 atoms, 6×6×6 k-mesh, bands at 4 k-points): 7 s on 4 vCPUs (Intel Xeon).", "Our DFT code, r²SCAN DFPT Γ-point phonons, permittivity and Born charges with their ground state (8 atoms, 100 k-points, further k-points of its own for the field's response): 9 s on 16 vCPUs (AMD EPYC).", "pydefect, finite-size charge corrections, 27 runs: 1 to 3 s each on 4 vCPUs (AMD EPYC), summing to 69 s.", "Its runs, timed or not, include those on the perfect crystal, and the semilocal search for the defect's structures."]}}